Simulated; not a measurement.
{"formula": "ZrO2", "space_group": "P2_1/c", "property": "point defect", "of": {"defect": "interstitial Al"}, "method": {"name": "r²SCAN supercell at one k-point, searched from several starting structures in PBEsol, corrected for its size, and set against HSE06's band edges, with the energies of the states that are stable or nearly so from a larger supercell of 144 atoms", "program": "VASP 6.6.1, with our DFT code for the band edges and the permittivity, and pydefect 0.10.1 for the correction", "known_error": "This sort of defect wasn't checked systematically, but donors' levels deeper than 0.1 eV were 0.4 eV from measured ones on average, and anion vacancies' 0.6 eV; formation energies were 0.5 eV off for Schottky and Frenkel pairs, nearly all in halides, and a like calculation of neutral oxygen vacancies was 0.8 eV off; those tests had no larger supercell."}, "notes": ["Charges from +3 to +1 were calculated, in a supercell of 72 atoms whose images lie 9.6 Å apart. There, at one mean-value k-point, away from Γ, VASP relaxed 16 defect structures with PBEsol, and then, with r²SCAN, the best at each charge that the defect held. A relaxation stops, often at its first step in the second functional, once it is predicted to gain under 4 meV more in the first or 8 meV in the second, and that gain is counted. One that runs out of steps may have up to 50 meV left. The size correction (after Kumagai and Oba) uses a static permittivity of 17 to 23 by axis.", "The remaining notes are on the crystal's structure and ground state.", "The gap in r²SCAN is typically 20 to 30% too narrow, by our tests."], "caution": "Some of these results are doubtful; see the notes after them.", "structure": {"cell": {"a": 5.154, "b": 5.225, "c": 5.332, "beta": 99.41}, "sites": [["Zr", "4e", 0.2239, 0.0422, 0.2903], ["O", "4e", 0.0503, 0.7427, 0.5222], ["O", "4e", 0.4313, 0.1674, 0.6551]], "relaxed_in": "r²SCAN", "starting_structure": "a measured one from the Crystallography Open Database"}, "values": {"host_band_gap_eV": 5.21, "stable_charges": [3, 2, 1, 0], "further_charges_may_be_stable": true, "transition_levels": [{"charges": "+3/+2", "above_valence_band_eV": 4.19, "below_conduction_band_eV": 1.02, "kind": "electron localised at the defect"}, {"charges": "+2/+1", "above_valence_band_eV": null, "below_conduction_band_eV": null}, {"charges": "+1/0", "above_valence_band_eV": null, "below_conduction_band_eV": null}], "formation_energy_with_fermi_level_at_valence_band_top_eV": {"+3": -8.88, "+2": -4.69, "+1": -0.27, "0": null}, "formation_energy_with_fermi_level_in_mid_gap_eV": -1.06, "growth_for_these_energies": {"favours_the_defect": "most", "chemical_potentials_from_elements_at_0_K_eV": {"Al": -0.49}, "in_equilibrium_with": ["solid Al₂O₃ from the Materials Project", "solid ZrAl₂ from the Materials Project"]}, "unpaired_electrons": {"+3": 0, "+2": 1, "+1": 0}, "capture_of_a_carrier": {"charge_before": 2, "captures": "hole", "zero_phonon_line_eV": 4.19, "relaxation_energy_eV": 0.93, "mean_phonon_energy_meV": 75, "huang_rhys_factor": 12.4, "classical_barrier_to_nonradiative_capture_eV": 2.88, "emission_peak_if_radiative_eV": 3.26, "emission_width_at_300_K_eV": 0.65}}, "ground_state": {"method": "r²SCAN", "program": "our DFT code", "energy_above_hull_meV_per_atom": 0, "magnetic_order": "none"}, "notes_on_the_results": {"notes": ["Aligned by the mean electrostatic potential, HSE06's valence-band top lies 0.70 eV below r²SCAN's, and its conduction-band bottom 0.36 eV above r²SCAN's, whose gap is 4.15 eV with the supercell's settings. Unless it is said below, a deep level stays put while those edges move, so its depth changes by that edge's shift.", "With r²SCAN, VASP also relaxed the states that are stable or nearly so in a larger supercell, of 144 atoms whose images lie 12.5 Å apart, and corrected them likewise. That changed their energies by −0.08 eV at +3, −0.04 eV at +2, −0.02 eV at +2 with the electron trapped, +0.01 eV at +2 with the electron trapped in another way and −0.07 eV at +1. The results include those changes, while the structures, the relaxation that follows a capture and any other state's energy are the first cell's. Counting from the valence-band top, the first cell alone gave (+3/+2) at 4.13 eV; (+2/+1) unsettled at 4.47 eV; (+1/0) not settled.", "At the level (+3/+2) the electron is localised on a single Zr (one with 7 O neighbours). Its energy is taken from the orbital that it fills, in the distorted cell with that orbital empty, since r²SCAN would spread it out, and moves with the conduction-band bottom from r²SCAN to HSE06. The level (+2/+1) isn't settled, since if the localised electron comes out too deep, it comes out too near the conduction band. The crossing (+3/+1) doesn't depend on that, and lies 4.30 eV above the valence-band top. The level (+1/0) isn't settled: at a charge of 0, its electron might trap itself in so polar a crystal, and no distortion that would trap it was calculated. It isn't known whether the defect can turn negative.", "At a charge of +3, it has 5 O at 1.79 to 1.89 Å. At a charge of +1, it has 4 O at 1.77 to 1.97 Å. At a charge of +2 the defect has the localised electron. 64% of its orbital is on one Zr. The Zr's 7 bonds to O, of 2.04 to 2.26 Å, lengthen by between 0.00 and 0.10 Å.", "From its element at 0 K, whatever else that would form, it costs 0.49 eV less.", "At a charge of +2 the defect can capture a hole from the valence-band top, which frees 4.19 eV. The atoms then move, by 1.4 amu^½ Å in mass-weighted distance, and give 0.93 eV to phonons, so the emission peaks at 3.26 eV. Of that relaxation, 0.33 eV is the correction for the cell's size, mostly for the ions' polarisation beyond it. The motion and its forces are only those within the cell. By the forces that set off that motion, the phonons' mean energy is 75 meV, and so the Huang–Rhys factor is 12. That makes the band 0.62 eV wide at half its height in the cold, and 0.65 eV at 300 K. The two states' parabolas cross 2.9 eV up, which is the classical barrier to capture without light. Any error in HSE06's gap passes into these energies. Stiff modes rule the phonons' mean energy, so the Huang–Rhys factor is a lower bound. The hole is taken from its band's edge, though by this method it first traps itself in this crystal, by 0.38 eV, which would lower the zero-phonon line by as much. In our tests in GaN, this method's emission peaks were 0.15 to 0.9 eV too low.", "These further numbers aren't settled. With a calculated band mass of 1.6 free-electron masses, a hydrogen-like model would bind the electron at a charge of 0 by roughly 0.054 eV.", "These numbers aren't settled, and are only for information. With the Fermi level at the valence-band top, the formation energy came out at 4.89 eV or less at a charge of 0. A bound isn't a run's energy, but that of the next charge with a weakly bound carrier added. Counted from the valence-band top, the runs put the level (+2/+1) at 4.42 eV.", "O₂ is taken as no richer than at 1000 K and 1 bar, and all else is at 0 K. With the Fermi level less than 2.96 eV above the valence-band top its energy is below zero, so it would form until it had pushed the Fermi level back.", "The charge +2 is stable by only 0.12 eV, which is within this method's error, so it may not be stable at all. Only its likeliest places were calculated, so a lower one may have been missed. Only the nearest neighbours are listed, so longer bonds may be left out. HSE06 often makes so wide a gap too narrow, by a few tenths of an eV or, in the widest, by over 2 eV, so levels may lie further from one edge or both than is given, and one just inside the true gap may be missed. The edges' error also passes into the formation energies of charged states, and of those with a shallow or localised carrier.", "The functionals r²SCAN and HSE06 agree that this defect can turn positive (a donor level), but not on its charges: in r²SCAN it is stable at a charge of +3, +2, +1 and 0; in HSE06 at +3, +1 and 0. A level counts here however deep it is, and needn't dope the crystal. Further charges may be stable in each. No level has a value in two of them. These results aren't independent: the hybrid starts from r²SCAN's structures and spins and tries no other charge, and r²SCAN takes HSE06's band edges. The defect wasn't calculated in DD-RSH-CAM.", "Across a series of dopants between the atoms in this crystal, r²SCAN, HSE06 and DD-RSH-CAM mostly agree on the trend of the levels that all three give as values. Among 5 dopants, 18 pairs of those levels have the same charges and lie at least 5% of the gap apart in some functional, and all three put 17 of these pairs in the same order. That leaves out any level that one of them doesn't settle, on which they may agree less. On whether a dopant can turn positive, negative, both or neither anywhere in the gap, they agree for 6 of the 6 whose stable charges all three give."]}, "run_times": {"this_property": ["Our DFT code, r²SCAN single point (12 atoms, 72 k-points): 8 s on 4 vCPUs (AMD EPYC).", "Our DFT code, HSE06 single point with band energies (12 atoms, 40 k-points, bands at 5 k-points): 29 s on 16 vCPUs (AMD EPYC).", "Our DFT code, r²SCAN single point with band energies (12 atoms, 126 k-points, bands at 4 k-points): 7 s on 4 vCPUs (AMD EPYC).", "Our DFT code, r²SCAN DFPT Γ-point phonons, permittivity and Born charges with their ground state (12 atoms, 72 k-points, further k-points of its own for the field's response): 28 s on 16 vCPUs (Intel Xeon).", "pydefect, finite-size charge corrections, 32 runs: 2 to 7 s each on 4 vCPUs, summing to 93 s.", "Its runs, timed or not, include those on the perfect crystal, and any on an element, but not those behind its hull of competing phases."]}}